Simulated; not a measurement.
{"formula": "Cr2Pt9Ge", "space_group": "P4/mmm", "property": "magnetocrystalline anisotropy and orbital moments", "method": {"name": "r²SCAN with spin–orbit coupling, in the projected form, by second variation, summed by tetrahedra", "program": "dft", "known_error": "On 20 ferromagnetic metals in our tests, given their measured structures and orders, it had the measured easy direction for 16 and the anisotropy constant within a factor of two for 10, but another order can reverse its sign. r²SCAN has no unique form for spins that can tilt. On 60 random magnets with small cells, in the DFT code but with smearing, older PAW data and coarser k-meshes, the spin–orbit part in its multicollinear form, which we trust less, differed from the projected form's by a median of 21%, and had the other sign for 6. In the projected form, second variation came within 10% of self-consistent runs for 56 of the 58 of those that had both."}, "notes": ["These values belong to the calculated collinear order, which may well not be the real one, and another order would have others.", "With so heavy an element, second variation can be a third off a self-consistent result.", "The anisotropy is for 0 K, and includes the dipolar energy. We haven't tested the orbital moments against measurements.", "An element's sites are numbered as they come in the structure.", "The remaining notes are on the crystal's structure and ground state.", "r²SCAN puts the magnetic metals Cr, Fe and Co too low in energy beside many of their compounds, so one that has been made can seem unstable, most of all where that element is among its competing phases.", "r²SCAN can give a metal moments that are too large, or that the real one lacks, and can choose the wrong order."], "caution": "The crystal's structure or ground state is in some doubt; see the notes after the results.", "structure": {"cell": {"a": 3.908, "c": 11.739}, "sites": [["Cr", "2g", 0, 0, 0.3374], ["Pt", "1c", 0.5, 0.5, 0], ["Pt", "2e", 0, 0.5, 0.5], ["Pt", "2h", 0.5, 0.5, 0.3333], ["Pt", "4i", 0, 0.5, 0.1685], ["Ge", "1a", 0, 0, 0]], "relaxed_in": "r²SCAN", "starting_structure": "a calculated one from the Alexandria database"}, "values": {"anisotropy_constant_MJ_per_m3": -0.26, "anisotropy_energy_meV_per_magnetic_atom": -0.15, "easy_plane_at_right_angles_to": "c", "direction_is_clear_of_the_k_point_error": true, "field_that_turns_it_out_of_the_plane_T": 1.6, "spin_magnetisation_T": 0.42, "orbital_moments_μB": {"spins along c": {"Cr": 0.129, "Pt1": 0.013, "Pt2": 0.059}, "spins along a": {"Cr": 0.142, "Pt1": 0.011, "Pt2": 0.074}}}, "ground_state": {"method": "r²SCAN", "program": "dft", "energy_above_hull_meV_per_atom": 40, "magnetic_order": "ferromagnetic", "kind_of_order_is_decided_in_this_method": false}, "notes_on_the_results": {"notes": ["Spin–orbit coupling is added to the collinear state by second variation. In r²SCAN the spin moments within atomic spheres are Cr 3.13 μB.", "The spins lie in the plane at right angles to c. Along c they cost 0.146 meV per magnetic atom more, so K = −0.260 MJ/m³, to within about 0.098 from the k-points and how they are summed. Within the plane, a is easier than [110] by 0.366 meV per magnetic atom.", "In meV per magnetic atom, the energy along a less that along c is made of −0.072 from spin–orbit coupling in second variation with smearing, −0.052 from removing the smearing and −0.022 from the dipolar fields between the atoms (without a sample's shape). Half the change in each element's spin–orbit energy is Cr +0.101, Pt +0.222, Ge +0.027. That splits what two elements cause together equally between them, and would add up to the first part if second order were exact. Here the shares add up to +0.349, which is far from it, so they are at best a rough guide to which element causes the anisotropy.", "Orbital moments are means over a site's atoms, projected on orthogonalised (Löwdin) atomic orbitals, in second variation, and positive where parallel to the atom's spin.", "As a magnet it has no easy axis, and so no magnetic hardness.", "The dipolar part is summed over the spin density of the run without spin–orbit coupling. It leaves out each atom's field on itself, taking an atom to be all the points that lie nearest to it.", "In its projected form, r²SCAN sees the spin density only along the direction that is being tested, so a tilt of the spins away from that direction has no exchange field.", "By the DFT code's own check, second variation's spin–orbit part may be off even in sign, through terms of higher order in the coupling or too coarse a k-mesh.", "The finest k-mesh has 5,400 points. The directions' energies are summed on it by tetrahedra, which have no smearing but converge more slowly with the k-mesh. The density, the spin and orbital moments and the elements' shares have a Gaussian smearing of 0.1 eV. The PAW data and the cutoff, of 627 eV, are the defaults of the DFT code.", "The remaining notes are on the crystal's structure and ground state.", "The magnetic order is undecided, since the lowest states are too close to rank with confidence."]}, "run_times": {"this_property": ["r²SCAN single point (12 atoms, 200 k-points, spin-polarised): 42 s on 4 vCPUs (Intel Xeon).", "NumPy and SciPy, dipolar sum over the spin density: 10 s on 4 vCPUs (Intel Xeon).", "r²SCAN single point with force-theorem magnetic anisotropy, continued from the converged state, 2 runs (12 atoms, 200 k-points, spin-polarised): 5.9 min (1,600-point k-mesh for the non-self-consistent bands) and 12 min (5,400-point k-mesh for the non-self-consistent bands) on 4 vCPUs (Intel Xeon).", "Together these used 74 vCPU-minutes."]}}